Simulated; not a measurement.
{"property": "core-level binding energies and their shifts (XPS)", "surface": "bare GaN(10-10)", "species": "NF3 (nitrogen trifluoride), after a reaction on the surface. It is split into N2 (with N from the slab, bonded to the surface's Ga) and 3 × F (bonded to the surface's Ga). Within the adsorbate 3 F–N bonds opened. Within the slab 3 Ga–N bonds opened and 1 Ga–N bond formed.", "structure_from": "r²SCAN+rVV10 in our DFT code relaxed it, after a search with a learned potential. That search was for the whole adsorbate and met this product on the way, so other products may lie lower, and the barrier to it wasn't calculated. In that functional it lies at -9.82 eV from the clean slab and the free adsorbate.", "series": ["Core levels of the products of the adsorption of fluorinating gases on bare GaN(10-10), changing the gas", "Core levels of the products of the adsorption of the compounds MF3 on bare GaN(10-10), changing the central atom M", "Core levels of the products of the adsorption of NF3 on the bare nonpolar faces of hexagonal semiconductors, changing the compound"], "slab": "The slab was cut from the bulk crystal, with 4 bilayers and a bare, relaxed back. The lowest 2 are held. Here its cell has 48 Ga, 49 N and 3 F in all, on 0.99 nm², which makes 1.01 of the added species per nm².", "definition": "A binding energy is the energy that takes one electron out of that atom's core shell, with the other electrons relaxed and the nuclei held, as in the main line of an X-ray photoelectron spectrum (XPS). It counts from the clean face's vacuum level, with the substrate's own lines held where they are on the clean face, as spectra are aligned in practice. A measured spectrum counts from the sample's Fermi level, and so lies several eV lower, so it's the distances between the lines here, the substrate's included, that compare with one. A shift is this line less the other, so that a positive one is a higher binding energy. Its initial-state part is the change in the depth of the shell's Kohn–Sham level without a hole, and its final-state part is the rest, which is negative where the hole is better screened. Satellites, multiplets and vibrations are left out.", "method": "Plane-wave PAW DFT in VASP 6.6.1, in r²SCAN, HSE06 and PBEsol, all on that one structure, with a cutoff of 450 eV, real-space projectors, Gaussian smearing of 0.05 eV, the Γ point, and the Coulomb kernel cut off across the vacuum. The PAW files are Ga_d, N_GW and F. Each energy is the difference of two self-consistent total energies, with and without the hole (ΔSCF). The hole is spherical and has no spin, and the rest of the core is frozen. The runs have no spin. The electron leaves the slab. Our own classical correction turns the thin slab, with a hole in every cell, into a thick solid with one hole. It treats the hole as a charge in a layered dielectric (after Komsa and Pasquarello, Phys. Rev. Lett. 110, 095505, 2013), whose permittivity is the slab's own answer to a field in r²SCAN. With a hole the bands' fillings are held, with few or no empty bands, so VASP's warnings of too few bands and of their order are expected. The energy is minimised until a step gains under 3 meV, or for at most 16 steps (twice, if those still gain over 30), in PBEsol from the ground state's orbitals, and then in each other functional from the last one's. That aims at the state which grows out of the ground state, though where the hole pulls an empty level down, electrons can drift into it. Charges are Bader's, from critic2, and count the hole's own. They're only a rough guide to a shift, since a hole makes its atom's basin swell, and the border between two atoms of one element moves easily. So a species' gain of Bader electrons overstates what the hole draws from the slab, most of all where its atom is bonded to the surface. A bond here is a distance within about 0.4 Å of the sum of two covalent radii.", "scale": "The calculation gives only differences, so each functional is made to match one measured line of each element, which no shift depends on: F 1s at 694.31 eV in HF gas (as given by Beach, 1985); N 1s at 405.52 eV in NH3 gas (as given by Jana and Herbert, 2023); Ga 2p3/2 at 1116.4 eV from the Fermi level in gallium (as given by the X-Ray Data Booklet), with HSE06 made to match r²SCAN on GaMe3 gas instead. ", "known_errors": "Our lab check was on OH, water and small molecules on oxides, half of them on TiO₂. r²SCAN missed 14 measured shifts between two lines of one element in one sample by 0.30 eV on average, or 11% of their mean size (HSE06 by 0.31 eV and PBEsol by 0.29 eV), and by 1.1 at most, and had the right sign in 14 of the 14 of 0.2 eV or more. It missed 4 distances between lines of unlike elements by 0.34 eV on average, or 0.16% (HSE06 by 0.26 eV and PBEsol by 0.53 eV), and by 0.5 at most. That met our own marks. It had no case like this one, with such a species on this sort of substrate, so these values' errors may be larger. The scale of Ga is set in a metallic crystal, and carries over to other materials less well. On such scales r²SCAN's binding energies of gases were off from measurements by -0.1 to +0.1 eV for Sn, -1.2 to -0.3 eV for Ti, -1.1 to -0.3 eV for Cr, +0.3 to +0.4 eV for Fe and +0.2 to +0.9 eV for Co (at most 0.3%), and no other element was tested. A distance between such a line and another element's has that error too, and shifts between like compounds should be surer. On the molecules by which we chose the PAW files, r²SCAN's shifts differed on average from those of all-electron PySCF, whose whole core relaxes, by 0.03 eV for F (3%; 8 molecules; 0.01 eV in the final-state part alone), 0.04 eV for N (1%; 8 molecules; 0.02 eV in the final-state part alone) and 0.04 eV for Ga (2%; 4 molecules; 0.29 eV in the final-state part alone). In tests on a few insulators and semiconductors, a line moved by 0.03 eV on average and 0.16 at most with the holes twice as far apart, at the same coverage (21 holes, in PBEsol); by 0.03 eV on average and 0.10 at most with a thicker slab (9 holes, in PBEsol); by 0.01 eV on average and 0.08 at most with a finer k-mesh (15 holes, in PBEsol); by 0.03 eV on average and 0.13 at most with a cutoff of 600 eV and exact projectors (9 holes, in r²SCAN). Between our thin slabs of one compound, the distance of the substrate's own lines from each other varies by up to about 0.4 eV (0.7 in SrTiO₃). No shift of a surface species from a free molecule was checked against measurements, and such a one also has the error of the face's vacuum level. The lines are for this coverage, and include the field of the species in the other cells. In three PBEsol tests outside metals, a quarter of the coverage moved a line by 0.14 to 0.37 eV, or 14 to 27% of the species' change to the vacuum level. A line also depends on its structure: bonds 0.02 Å shorter moved one molecule's Hf 4f by 0.22 eV.", "substrate": {"about": "Its own lines are of a hole on one atom near the clean slab's middle, which is only 5 Å under its outermost atoms, moved by their initial-state shifts to the mean of that element's atoms there.", "binding_energy_eV": {"Ga 2p3/2": {"r²SCAN": 1121.56, "HSE06": 1121.52, "PBEsol": 1121.49}, "N 1s": {"r²SCAN": 401.79, "HSE06": 401.79, "PBEsol": 402.08}}, "electronic_permittivity_in_the_slab's_middle_in_r²SCAN": 5.9, "change_of_the_vacuum_level_from_the_clean_face's_in_r²SCAN_eV": 0.82}, "lines": [{"line": "F 1s", "atom": "F1", "which_is": "F, bonded to 2 Ga of the surface", "atoms_like_it_with_itself": 1, "bond_lengths_ang": {"surface Ga": [1.93, 1.94]}, "height_over_the_clean_face's_outermost_heavy_atom_ang": -0.2, "binding_energy_eV": {"r²SCAN": 690.55, "HSE06": 690.4, "PBEsol": 690.5}, "shifts": [{"from": "free NF3's F bonded to N", "eV": {"r²SCAN": -4.24, "HSE06": -4.45, "PBEsol": -4.27}, "initial-state_part_in_r²SCAN_eV": -1.95, "final-state_part_in_r²SCAN_eV": -2.29}], "in_r²SCAN": {"bader_charge_without_and_with_the_hole_e": [-0.77, -0.04], "species'_gain_of_bader_electrons_with_the_hole": 0.3, "correction_for_the_hole's_images_already_included_eV": 3.05}}, {"line": "N 1s", "atom": "N2", "which_is": "N, bonded to N and Ga of the surface", "atoms_like_it_with_itself": 1, "bond_lengths_ang": {"surface N": [1.09], "surface Ga": [2.3]}, "height_over_the_clean_face's_outermost_heavy_atom_ang": 2.0, "binding_energy_eV": {"r²SCAN": null, "HSE06": null, "PBEsol": null}}, {"line": "F 1s", "atom": "F3", "which_is": "F, bonded to Ga of the surface", "atoms_like_it_with_itself": 1, "bond_lengths_ang": {"surface Ga": [1.78]}, "height_over_the_clean_face's_outermost_heavy_atom_ang": 1.7, "binding_energy_eV": {"r²SCAN": 688.23, "HSE06": 688.08, "PBEsol": 688.32}, "shifts": [{"from": "free NF3's F bonded to N", "eV": {"r²SCAN": -6.56, "HSE06": -6.77, "PBEsol": -6.45}, "initial-state_part_in_r²SCAN_eV": -4.7, "final-state_part_in_r²SCAN_eV": -1.86}], "in_r²SCAN": {"bader_charge_without_and_with_the_hole_e": [-0.75, 0.01], "species'_gain_of_bader_electrons_with_the_hole": 0.27, "correction_for_the_hole's_images_already_included_eV": 3.37}}, {"line": "F 1s", "atom": "F4", "which_is": "F, bonded to Ga of the surface", "atoms_like_it_with_itself": 1, "bond_lengths_ang": {"surface Ga": [1.74]}, "height_over_the_clean_face's_outermost_heavy_atom_ang": 1.8, "binding_energy_eV": {"r²SCAN": 689.04, "HSE06": 688.95, "PBEsol": 689.09}, "shifts": [{"from": "free NF3's F bonded to N", "eV": {"r²SCAN": -5.75, "HSE06": -5.9, "PBEsol": -5.68}, "initial-state_part_in_r²SCAN_eV": -3.89, "final-state_part_in_r²SCAN_eV": -1.86}], "in_r²SCAN": {"bader_charge_without_and_with_the_hole_e": [-0.72, 0.03], "species'_gain_of_bader_electrons_with_the_hole": 0.29, "correction_for_the_hole's_images_already_included_eV": 3.37}}, {"line": "Ga 2p3/2", "atom": "Ga5", "which_is": "surface Ga bonded to 3 N, and to F of the species", "atoms_like_it_with_itself": 1, "bond_lengths_ang": {"N": [1.85, 1.97, 2.01], "species F": [1.78]}, "height_over_the_clean_face's_outermost_heavy_atom_ang": 0.1, "binding_energy_eV": {"r²SCAN": 1121.31, "HSE06": 1121.28, "PBEsol": 1121.24}, "shifts": [{"from": "the substrate's own line", "eV": {"r²SCAN": -0.25, "HSE06": -0.23, "PBEsol": -0.25}, "initial-state_part_in_r²SCAN_eV": -0.75, "final-state_part_in_r²SCAN_eV": 0.5}], "in_r²SCAN": {"bader_charge_without_and_with_the_hole_e": [1.73, 2.08], "correction_for_the_hole's_images_already_included_eV": 3.08}}, {"line": "Ga 2p3/2", "atom": "Ga6", "which_is": "surface Ga bonded to 3 N, and to F of the species", "atoms_like_it_with_itself": 3, "bond_lengths_ang": {"N": [1.91, 1.92, 2.17], "species F": [1.74]}, "height_over_the_clean_face's_outermost_heavy_atom_ang": 0.2, "binding_energy_eV": {"r²SCAN": 1122.39, "HSE06": 1122.43, "PBEsol": 1122.26}, "shifts": [{"from": "the substrate's own line", "eV": {"r²SCAN": 0.83, "HSE06": 0.91, "PBEsol": 0.77}, "initial-state_part_in_r²SCAN_eV": 0.28, "final-state_part_in_r²SCAN_eV": 0.55}], "in_r²SCAN": {"bader_charge_without_and_with_the_hole_e": [1.78, 2.1], "range_of_the_like_atoms'_initial-state_shifts_from_this_one_eV": [-0.09, 0.02], "correction_for_the_hole's_images_already_included_eV": 3.08}}, {"line": "N 1s", "atom": "N7", "which_is": "surface N bonded to N of the species", "atoms_like_it_with_itself": 1, "bond_lengths_ang": {"species N": [1.09]}, "height_over_the_clean_face's_outermost_heavy_atom_ang": 3.0, "binding_energy_eV": {"r²SCAN": null, "HSE06": null, "PBEsol": null}}, {"line": "Ga 2p3/2", "atom": "Ga8", "which_is": "surface Ga bonded to 3 N, and to N of the species", "atoms_like_it_with_itself": 1, "bond_lengths_ang": {"N": [1.88, 1.9, 1.93], "species N": [2.3]}, "height_over_the_clean_face's_outermost_heavy_atom_ang": -0.1, "binding_energy_eV": {"r²SCAN": 1122.75, "HSE06": 1122.78, "PBEsol": 1122.6}, "shifts": [{"from": "the substrate's own line", "eV": {"r²SCAN": 1.19, "HSE06": 1.26, "PBEsol": 1.11}, "initial-state_part_in_r²SCAN_eV": 1.01, "final-state_part_in_r²SCAN_eV": 0.18}], "in_r²SCAN": {"bader_charge_without_and_with_the_hole_e": [1.62, 1.9], "correction_for_the_hole's_images_already_included_eV": 3.05}}, {"line": "N 1s", "atom": "N9", "which_is": "surface N bonded to 4 Ga", "atoms_like_it_with_itself": 1, "bond_lengths_ang": {"Ga": [1.88, 1.94, 1.95, 2.17]}, "height_over_the_clean_face's_outermost_heavy_atom_ang": -0.1, "binding_energy_eV": {"r²SCAN": 401.47, "HSE06": 401.47, "PBEsol": 401.76}, "shifts": [{"from": "the substrate's own line", "eV": {"r²SCAN": -0.32, "HSE06": -0.32, "PBEsol": -0.32}, "initial-state_part_in_r²SCAN_eV": -0.41, "final-state_part_in_r²SCAN_eV": 0.09}], "in_r²SCAN": {"bader_charge_without_and_with_the_hole_e": [-1.61, -1.33], "correction_for_the_hole's_images_already_included_eV": 3.06}}], "agreement_of_the_functionals": {"shifts_whose_sign_they_agree_on": 7, "shifts_whose_sign_they_disagree_on": 0, "their_mean_span": "0.15 eV, or 6% of the shifts' mean size"}, "clean_face's_top_atoms'_binding_energies_in_r²SCAN_eV": ["N bonded to 3 Ga, 0.0 Å deep: 400.98", "Ga bonded to 3 N, 0.3 Å deep: 1122.21", "Ga bonded to 4 N, 0.8 Å deep: 1121.22", "N bonded to 4 Ga, 0.9 Å deep: 402.21"], "structure": {"about": "In Å, with z along the outward normal. The atoms with lines are numbered, and the rest of the species and the slab's nearest atoms follow.", "cell_ang": [[10.845, 0.0, 0.0], [-4.937, 9.095, 0.0], [0.0, 0.0, 23.0]], "atoms": ["F1 0.00 0.00 0.00", "N2 -1.12 2.27 2.16", "F3 1.46 3.60 1.86", "F4 1.14 -2.10 1.96", "Ga5 1.28 4.32 0.25", "Ga6 1.42 -2.59 0.31", "N7 -0.86 2.01 3.18", "Ga8 -1.58 2.96 0.01", "N9 -2.50 4.60 0.06", "N 0.41 5.95 0.16", "N 0.18 2.95 -0.72", "N 2.73 -1.68 -0.74", "N -0.09 -3.20 -0.72", "Ga -1.75 -0.32 -0.75", "N -2.55 1.44 -0.70", "Ga 1.21 1.33 -0.73", "Ga -4.18 4.13 -0.77", "Ga -1.16 5.75 -0.78", "N 3.02 4.42 -0.69", "N 1.44 0.65 -2.56", "N -1.32 -0.85 -2.56", "Ga 1.50 7.23 -0.63", "Ga -0.07 3.49 -2.60", "Ga -2.87 1.97 -2.63", "N -3.81 3.66 -2.63", "N -2.69 -1.61 0.17", "N -1.00 5.18 -2.64", "N 2.84 1.35 0.13", "Ga -1.85 -3.22 -0.06", "Ga -6.92 2.72 -0.60", "Ga 2.70 4.99 -2.56", "N -5.20 2.88 0.17", "Ga -4.36 1.31 -0.08"]}, "run_times": ["the ground state of a slab in VASP, in PBEsol and then r²SCAN and then HSE06, with its answer to a field (100 atoms): 1,786 s on 16 vCPUs (AMD EPYC).", "a core hole of a slab in VASP, in PBEsol and then r²SCAN and then HSE06, 9 runs (100 atoms): 775 to 1,690 s each on 16 vCPUs (AMD EPYC, Intel Xeon)."]}